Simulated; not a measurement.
{"formula": "Na2LaBiTe4", "space_group": "P2/m", "property": "effective masses", "method": {"name": "r²SCAN+rVV10 without spin–orbit coupling or phonons, as the bare bands' conductivity masses, averaged over each edge's carriers at 300 K", "program": "The DFT code and BoltzTraP2 26.3.1", "known_error": "Without spin–orbit coupling, masses in compounds of Tl, Pb, Bi, Po or At can be far off, and in our tests on two lead chalcogenides were about four times the measured ones or more."}, "notes": ["A carrier's mass is the harmonic mean over directions.", "The distance to the next band is the least at one k-point, among the states within 0.1 eV of the edge.", "Spin–orbit coupling on its heavy atoms can change the masses markedly.", "Coordinates of k are in the reciprocal axes of the conventional cell.", "The remaining notes are on the crystal's structure and ground state.", "Without spin–orbit coupling, the gap in r²SCAN+rVV10 of a compound of Pb, Bi or Po can be far wider than the real one, as it is in PbTe and Bi₂Te₃.", "With spin–orbit coupling a gap in r²SCAN+rVV10 is usually too narrow, so it needn't be nearer the real one than the gap without."], "caution": "Some of these results are doubtful; see the notes after them.", "values": {"electron_mass_mₑ": 0.27, "electron_masses_by_direction_mₑ": {"along b": 0.15, "at 4° from a": 0.29, "at 4° from the normal to the ab plane": 0.83}, "electron_density_of_states_mass_mₑ": 0.34, "effective_density_of_conduction_states_at_300_K_per_cm3": 5e+18, "conduction_bottom_at": "zone-boundary point k = (0, 0, 0.5)", "distance_to_the_next_conduction_band_eV": 0.81, "hole_mass_mₑ": 0.59, "hole_masses_by_direction_mₑ": {"at 15° from a": 0.35, "at 15° from the normal to the ab plane": 0.81, "along b": 1.1}, "hole_density_of_states_mass_mₑ": 0.81, "effective_density_of_valence_states_at_300_K_per_cm3": 1.8e+19, "valence_top_at": "zone-boundary point k = (0, 0.5, 0)", "distance_to_the_next_valence_band_eV": 0.07}, "structure": {"cell": {"a": 7.867, "b": 4.541, "c": 7.892, "beta": 109.42}, "sites": [["Na", "1a", 0, 0, 0], ["Na", "1e", 0.5, 0.5, 0], ["La", "1f", 0, 0.5, 0.5], ["Bi", "1g", 0.5, 0, 0.5], ["Te", "2m", 0.2544, 0, 0.745], ["Te", "2n", 0.2592, 0.5, 0.2574]], "relaxed_in": "r²SCAN+rVV10", "starting_structure": "a calculated one from the Alexandria database"}, "ground_state": {"method": "r²SCAN+rVV10", "program": "dft", "energy_above_hull_meV_per_atom": 11, "magnetic_order": "none"}, "notes_on_the_results": {"notes": ["With spin–orbit coupling the valence top is at Γ, so the holes' masses may differ from these."]}, "run_times": {"this_property": ["r²SCAN+rVV10 single point with band energies, 5 runs (8 atoms, 32 k-points): from 13 s (bands at 289 k-points) to 22 s (bands at 320 k-points) on 16 vCPUs (Intel Xeon), summing to 87 s.", "r²SCAN+rVV10 single point with band energies (8 atoms, 32 k-points, bands at 54 k-points): 20 s on 4 vCPUs (Intel Xeon).", "BoltzTraP2, band interpolation and Boltzmann transport (8 atoms, 5 bands, 639 irreducible k-points): 29 s on 4 vCPUs (AMD EPYC).", "Together these used 26 vCPU-minutes."]}}